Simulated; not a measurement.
{"formula": "C4H6O2N2", "space_group": "P2_1/c", "property": "refractive index and optical absorption", "method": {"name": "r²SCAN+rVV10 by independent particles, moved to HSE06's gap, without excitons, local fields, phonons or spin–orbit coupling", "program": "dft", "known_error": "In our tests on three crystals of molecules or rare-gas atoms the refractive index was 6 to 9% too high, partly because their relaxed cells are denser than the measured ones."}, "notes": ["Local fields, which are strong in a molecule or a molecular ion, would lower the index most along its bonds, and can halve the birefringence, though they hardly changed a carbonate's.", "The onsets rest on HSE06's gap, which is too narrow in such crystals, and leave out excitons, which lower a real edge and so take back much of that error, or reverse it. In our two tests, that gap lay 0.3 and 0.4 eV above the measured edge of absorption.", "The remaining notes are on the crystal's structure and ground state.", "In a crystal of molecules, the gap in r²SCAN+rVV10 was typically 35 to 45% narrower than by G₀W₀ in our tests."], "values": {"refractive_index_at_long_wavelengths": 1.69, "electronic_permittivity": 2.84, "refractive_index_at_589_nm": 1.71, "refractive_index_at_589_nm_by_polarisation": {"at 39° from a": 1.53, "at 44° from c": 1.73, "along b": 1.85}, "birefringence_at_long_wavelengths": 0.298, "birefringence_at_589_nm": 0.321, "abbe_number": 47, "onset_of_direct_absorption_at_1_per_μm_eV": 6.25, "onset_above_band_gap_eV": 0.39, "onset_of_direct_absorption_at_10_per_μm_eV": 6.32, "direct_absorption_at_589_nm_per_μm": 0, "efficiency_of_an_ideal_solar_cell_0.5_μm_thick_by_direct_absorption_percent": 0.0}, "structure": {"cell": {"a": 3.806, "b": 11.475, "c": 5.07, "beta": 94.91}, "sites": [["C", "4e", 0.0209, 0.1243, 0.4433], ["C", "4e", 0.2188, 0.0709, 0.6818], ["H", "4e", 0.1522, 0.6913, 0.9846], ["H", "4e", 0.2111, 0.17, 0.3305], ["H", "4e", 0.3266, 0.576, 0.3905], ["O", "4e", 0.409, 0.1347, 0.8327], ["N", "4e", 0.1849, 0.5428, 0.2245]], "relaxed_in": "r²SCAN+rVV10", "starting_structure": "a measured one from the Crystallography Open Database"}, "ground_state": {"method": "r²SCAN+rVV10", "program": "dft", "energy_above_hull_meV_per_atom": 145, "magnetic_order": "none"}, "notes_on_the_results": {"notes": ["Every transition is moved up by 1.11 eV, which makes the least direct gap 6.19 eV, as in HSE06. The band gap in HSE06 is 5.85 eV, and without phonons nothing is absorbed between the two.", "The transition across r²SCAN+rVV10's least direct gap, at Γ, is forbidden or nearly so: its Kane energy 2|p|²/m is under 0.01 eV. The first transition at that point whose mean Kane energy is 1 eV or more lies 0.53 eV higher.", "The polarisations' onsets lie close together: their spread, from where one reaches 1 per μm to where all do, is 0.02 eV.", "Up to 13 eV, the mean ε₂, smoothed by 0.1 eV, has peaks of 3.0 at 6.7 eV, 4.1 at 7.3 eV, 1.5 at 9.5 eV and 2.2 at 10.6 eV."]}, "run_times": {"this_property": ["HSE06 single point with band energies (28 atoms, 24 k-points, bands at 5 k-points): 23 s on 16 vCPUs (Intel Xeon).", "r²SCAN+rVV10 single point with independent-particle optics (28 atoms, 80 k-points, 40-point k-mesh for the optics, 104 bands, k·p interpolation between the k-points): 34 s on 16 vCPUs (Intel Xeon).", "r²SCAN+rVV10 single point with independent-particle optics (28 atoms, 80 k-points, 1 k-point for the optics, 43 empty bands): 14 s on 16 vCPUs (Intel Xeon).", "Together these used 19 vCPU-minutes."]}}